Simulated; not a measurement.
{"formula": "SrMgGa2", "space_group": "Pnma", "property": "orbital make-up of the electronic states", "method": {"name": "r²SCAN, with Löwdin's projections of the states", "program": "our DFT code", "known_error": "In our tests on 61 crystals, our DFT code and VASP agreed within 0.05 eV on a centre and 1 point on a share nine times in ten, but another choice of orbitals often changes a share by 10 to 60% of itself, and typically moves a centre by 0.1 eV, or by 0.3 for an early metal's d and 0.7 for a metal's p."}, "notes": ["Our DFT code projects the states on free atoms' orbitals, made orthogonal by Löwdin's method, and our own script averages over energy, so counts and shares are approximate.", "A shell's centre is the mean energy of the middle 80% of its filled states, over all its element's atoms, and its marks are the means around their 10% and 90% points. Its count includes its share of the bonds, so a formally empty shell has one too.", "Energies are from the Fermi level, and states are counted down to −17 eV. A shell may have gaps between its marks, so its centre is a mean and needn't be a level. Weight in a distant band can pull a mark far out, and the centre too.", "Densities of states are of both spins, and are converged to about 5%, except beside narrow peaks and in dips. Those at the Fermi level are averaged over about 0.1 eV, so beside a steep edge they take in its tail.", "The rest of the states lies in shells that aren't named, such as most elements' outer s, or in no orbital, as between the atoms. Most metals' empty p shells aren't projected on, so their neighbours' counts and shares take in part of that weight.", "The empty d shell of Sr is projected on for the shares, and not for the counts.", "The d shell of Sr is wide enough to take in part of the neighbours' states, so its weight at the Fermi level can be too high."], "values": {"filled_shells": {"Ga 4s": {"electrons_per_atom": 1.3, "centre_eV": -6.19, "lower_mark_eV": -8.3, "upper_mark_eV": -2.5}, "Ga 4p": {"electrons_per_atom": 2.9, "centre_eV": -1.97, "lower_mark_eV": -5.7, "upper_mark_eV": -0.4}}, "states_at_the_fermi_level_per_eV_per_atom": 0.42, "mean_states_per_eV_per_atom_in_ranges_from_the_fermi_level": {"−1.5 to 0 eV": 0.56, "−0.3 to 0 eV": 0.52, "0 to 0.3 eV": 0.37, "0 to 1.5 eV": 0.3}, "shares_at_the_fermi_level_percent": {"Ga 4p": 59, "Sr 4d": 29, "Ga 4s": 3, "the rest": 9}, "states_at_the_fermi_level_per_eV_per_atom_of_its_element": {"Sr 4d": 0.48, "Ga 4s": 0.028, "Ga 4p": 0.49}}, "structure": {"cell": {"a": 8.33, "b": 4.277, "c": 11.207}, "sites": [["Sr", "4c", 0.1304, 0.25, 0.132], ["Mg", "4c", 0.5018, 0.25, 0.8893], ["Ga", "4c", 0.178, 0.25, 0.8258], ["Ga", "4c", 0.2293, 0.25, 0.4243]], "relaxed_in": "r²SCAN", "starting_structure": "a calculated one from the Alexandria database"}, "ground_state": {"method": "r²SCAN", "program": "our DFT code", "energy_above_hull_meV_per_atom": 30, "magnetic_order": "none"}, "notes_on_the_results": {"notes": ["Within 1.5 eV of the Fermi level the density of states, per eV and atom and averaged over about 0.1 eV, is highest (0.67) at −0.75 eV. It stays above half of that from −1.83 to +0.33 eV, which reaches beyond those 1.5 eV. Within 1.5 eV of the Fermi level it is lowest (0.21) at +1.35 eV."]}, "run_times": {"this_property": ["Our DFT code, r²SCAN single point with density of states, 2 runs (16 atoms, 160 k-points, 720-point k-mesh for the density of states): 37 to 54 s each on 16 vCPUs.", "Of these, the runs added for the analysis of the shells (methods run: r²SCAN) used 14 vCPU-minutes.", "Of these, the runs added for the analysis of the Fermi level (methods run: r²SCAN) used 9.9 vCPU-minutes.", "A calculation may also rest on runs that weren't added for it."]}}